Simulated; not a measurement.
{"film": "amorphous Hf₂Si₂O₅N₂", "guest": "Ga", "method": "Plane-wave PAW DFT in our DFT code, at Γ, in fixed periodic cells with one added atom of the guest. Many starts were proposed by a learned potential, and r²SCAN found every structure here, with a cutoff of 330 eV, coarse grids and a held total spin. Energies are single points at those structures, with a free spin and the program's search for lower electronic states, in r²SCAN, r²SCAN+rVV10 and PBEsol at 570 eV, and in HSE06 and DD-PBE0 at 510 eV. (The cutoffs are smooth, and the program's warnings quote their upper ends, 10% higher.) Another method may prefer another site, spin or path than r²SCAN's. DD-PBE0 is PBE0 with 1/ε∞ of exact exchange, here 0.27. A full shell with a wide gap was tested for a magnetic state only in r²SCAN. There is no spin–orbit coupling, and no thermal or zero-point term. A cell's highest filled and lowest empty Kohn–Sham levels are given where they lie at the guest, shifted for its images, which can put them outside the gap.", "cells": "The film is modelled by 6 periodic cells, with no surface, which were chosen from 12 for a low energy, a wide gap and few dangling bonds. First the learned potential PET-MAD-S 1.6 quenched them from the melt at a median rate of about 70 K/ps, with springs to keep hot anions from pairing. r²SCAN, in an earlier build of our DFT code, then aged each by keeping whichever of over 100 local disturbances lowered it, and r²SCAN+rVV10 relaxed it to zero stress. This record uses 2 of them.", "check_against_measurements": "We found no measured energy of solution or charge level to check these against. Ten ions' bonds in silica, two silicate glasses and As₂Se₃ were a mean of 3.7% from those in X-ray absorption, and mostly too long, which missed our mark of 3%. The measured ions have compensating charges nearby, which these lack, and six are in a glass of another composition.", "known_errors": "Cells scatter by a median 0.14 eV, and in 10 trials another seed's first search moved the stablest energy by a mean of 0.15 eV (each about 6% of a typical one), and at worst by 0.65 eV. In cells four times as large, 9 energies at charge +1 moved by a mean of 0.02 eV (about 1%), 16 at +2 by 0.10 eV (2%), and 10 at higher charges by 0.25 eV (5%), and at worst by 0.53 eV. About a tenth of charged sites have a potential that is centred away from the guest, and can be further off. VASP's r²SCAN, at the same structures, differed from 21 energies of solution by a mean of 0.04 eV (1.5%). A search twice as hard found a site over 0.1 eV lower for 16 of 81 charges, and ended that much higher for 3. Real films have rarer and deeper sites, and other defects, than a few small cells do, and their density may differ.", "film_alone": {"atoms_in_a_cell": {"Hf": 20, "N": 20, "O": 50, "Si": 20}, "density_g_per_cm3": 6.31, "r²SCAN_permittivity_at_Γ_as_a_median_of_three_cells": {"static": 11.9, "optical": 3.76}, "gap_at_Γ_eV": {"r²SCAN": 3.48, "r²SCAN+rVV10": 3.44, "PBEsol": 3.03, "HSE06": 4.38, "DD-PBE0": 5.3}}, "definitions": "An energy of solution is that of moving one atom from its own crystal (orthorhombic (α) Ga, relaxed in each semilocal method on a dense mesh), or from the vacuum, to the lowest site found in a cell. Any electrons go to or from the middle of that method's gap. A real contact sets another Fermi level, and each eV higher adds the charge × 1 eV, so a negative energy needn't mean that the metal dissolves. A charge is the whole cell's, and needn't be the guest's oxidation state. Its images are corrected by Kumagai and Oba's scheme. Charges from 0 to +3 were tried. A learned potential relaxed over 100 starts in a cell, in its voids and its bonds, and at each charge r²SCAN relaxed the lowest few and some others. The guest replaces no atom, so a slow reaction with the film could end lower. A charge has values only if r²SCAN leaves no loose electron, hole or spin in the film in at least half of the cells, though the film's own bonds may take up or give a pair of electrons. A level under 0 or over the gap lies in a band. Two of the film's atoms count as bonded up to 0.33 Å over their covalent radii's sum, unless both are Si, Ge, B or P and they share two or more N, O or C neighbours. A bond is listed as broken or made only if their distance also changes by over 0.5 Å, and a metal's contacts with metals, Si or Ge aren't listed.", "stablest_charge_at_mid-gap": {"r²SCAN": "+1", "r²SCAN+rVV10": "+1", "PBEsol": "+1", "HSE06": "+3", "DD-PBE0": "+3"}, "references'_moments_μB": {"the_free_atom": 1.0}, "mean_charge_levels_over_the_valence_edge_eV": {"r²SCAN": {"+3/+1": 1.63, "+1/0": 2.59}, "r²SCAN+rVV10": {"+3/+1": 1.62, "+1/0": 2.56}, "PBEsol": {"+3/+1": 1.37, "+1/0": 2.4}, "HSE06": {"+3/+1": 2.24, "+1/0": 3.27}, "DD-PBE0": {"+3/+1": 2.73, "+1/0": 3.75}}, "methods_agree_on": {"the_stablest_charge": false, "the_sign_from_its_crystal": true, "the_sign_from_the_free_atom": true}, "by_charge": {"0": {"mean_from_its_crystal_eV": {"r²SCAN": 1.49, "r²SCAN+rVV10": 1.27, "PBEsol": 1.37}, "mean_from_the_free_atom_eV": {"r²SCAN": -1.35, "r²SCAN+rVV10": -1.76, "PBEsol": -1.69, "HSE06": -0.97, "DD-PBE0": -0.99}, "r²SCAN_lowest_sites": {"cell 1": {"film's_bonds_changed": "none", "neighbours_Å": "O 1.98, Hf 2.84", "guest's_Bader_charge_e": 0.38, "cell's_moment_μB": 1.0, "guest's_Hirshfeld_moment_μB": 0.38, "highest_filled_level": {"over_the_film's_valence_edge_eV": 2.53, "share_on_the_guest": 0.4}}, "cell 2": {"from_its_crystal_eV": 0.8, "film's_bonds_changed": {"broken": {"Hf–O": 1}, "made": {"Hf–O": 1}}, "neighbours_Å": "O 1.96, O 2.01, O 2.38, Hf 3.12, Hf 3.21", "guest's_Bader_charge_e": 0.77, "cell's_moment_μB": 1.0, "lowest_empty_level": {"over_the_film's_valence_edge_eV": 3.11, "share_on_the_guest": 0.22}}}}, "+2": {"mean_from_its_crystal_eV": {"r²SCAN": 1.32, "r²SCAN+rVV10": 1.07, "PBEsol": 1.19}, "mean_from_the_free_atom_eV": {"r²SCAN": -1.52, "r²SCAN+rVV10": -1.97, "PBEsol": -1.87, "HSE06": -1.45, "DD-PBE0": -1.52}, "r²SCAN_lowest_sites": {"cell 1": {"charge_correction_in_that_eV": 0.38, "film's_bonds_changed": {"broken": {"Hf–O": 5, "Hf–N": 1}, "made": {"Hf–O": 5, "Hf–N": 1}}, "neighbours_Å": "O 1.88, N 1.92, O 1.96, N 2.01", "guest's_Bader_charge_e": 1.83, "cell's_moment_μB": 1.0, "guest's_Hirshfeld_moment_μB": 0.02}, "cell 2": {"from_its_crystal_eV": 1.03, "charge_correction_in_that_eV": 0.46, "film's_bonds_changed": {"broken": {"Hf–O": 3}, "made": {"Hf–O": 2}}, "guest's_Bader_charge_e": 1.34, "cell's_moment_μB": 1.0, "guest's_Hirshfeld_moment_μB": 0.48, "highest_filled_level": {"over_the_film's_valence_edge_eV": -0.01, "share_on_the_guest": 0.44}, "lowest_empty_level": {"over_the_film's_valence_edge_eV": 1.46, "share_on_the_guest": 0.44}}}}, "+3": {"mean_from_its_crystal_eV": {"r²SCAN": 0.87, "r²SCAN+rVV10": 0.63, "PBEsol": 0.77}, "mean_from_the_free_atom_eV": {"r²SCAN": -1.97, "r²SCAN+rVV10": -2.4, "PBEsol": -2.29, "HSE06": -2.14, "DD-PBE0": -2.25}, "r²SCAN_lowest_sites": {"cell 1": {"charge_correction_in_that_eV": 0.97, "film's_bonds_changed": {"broken": {"Hf–O": 3, "Hf–N": 1}, "made": {"Hf–O": 4}}, "neighbours_Å": "O 1.89, N 1.91, O 1.93, N 1.98", "guest's_Bader_charge_e": 1.85, "cell's_moment_μB": 0}, "cell 2": {"from_its_crystal_eV": 0.86, "charge_correction_in_that_eV": 1.13, "film's_bonds_changed": {"broken": {"Hf–O": 3}, "made": {"Hf–O": 2}}, "neighbours_Å": "O 1.79, O 1.80, O 1.81, O 1.89", "guest's_Bader_charge_e": 1.92, "cell's_moment_μB": 0}}}}, "doubts": ["Some of these results are doubtful; see the notes after them."], "notes_on_the_results": {"doubts": ["At charge 0 in cell 2, in r²SCAN, r²SCAN+rVV10, PBEsol and HSE06, an electron lies in the film, away from the guest.", "At charge 0 in cell 2, in DD-PBE0, much of the spin lies in the film, away from the guest.", "At charge +2 in cell 1, in r²SCAN, r²SCAN+rVV10, PBEsol, HSE06 and DD-PBE0, an electron lies in the film, away from the guest."]}, "run_times": ["the guest's starting places, by geometry alone, 2 runs: 10 s each on 4 vCPUs (AMD EPYC 9755).", "relaxations with a learned potential, and not DFT, 16 runs (111 atoms): 4 to 30 s each on one shared H100.", "relaxations at each charge, in r²SCAN at the searches' cutoff, in our DFT code, 2 runs (111 atoms): 98 to 118 s each on one H100.", "single points in r²SCAN, then r²SCAN+rVV10, then PBEsol, with the search for lower states, in our DFT code, 10 runs (110 to 111 atoms): 100 to 387 s each on 8 vCPUs (AMD EPYC, AMD EPYC 9755).", "single points in HSE06, then DD-PBE0, with the search for lower states, in our DFT code, 2 runs (110 atoms): 17 to 23 s each on one H200.", "single points in HSE06, then DD-PBE0, with the search for lower states, in our DFT code, 8 runs (111 atoms): 18 to 46 s each on one H100.", "relaxations of the film with the guest taken out, in r²SCAN at the searches' cutoff, in our DFT code, 2 runs (110 atoms): 532 to 728 s each on 4 vCPUs (AMD EPYC 9755).", "single points in r²SCAN, with the search for lower states, in our DFT code, 2 runs (110 atoms): 148 to 252 s each on 8 vCPUs (AMD EPYC 9755).", "the free atom in r²SCAN, in our DFT code (1 atoms): 166 s on 8 vCPUs (AMD EPYC).", "the free atom in r²SCAN+rVV10, in our DFT code (1 atoms): 173 s on 8 vCPUs (AMD EPYC).", "the free atom in PBEsol, in our DFT code (1 atoms): 154 s on 8 vCPUs (AMD EPYC).", "the free atom in HSE06, in our DFT code (1 atoms): 164 s on 8 vCPUs (AMD EPYC).", "the free atom in DD-PBE0, in our DFT code (1 atoms): 230 s on 8 vCPUs (AMD EPYC).", "the guest's own crystal, relaxed in r²SCAN, in our DFT code (4 atoms): 36 s on 8 vCPUs (AMD EPYC).", "the guest's own crystal, relaxed in r²SCAN+rVV10, in our DFT code (4 atoms): 31 s on 8 vCPUs (AMD EPYC).", "the guest's own crystal, relaxed in PBEsol, in our DFT code (4 atoms): 22 s on 8 vCPUs (AMD EPYC)."]}